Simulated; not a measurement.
{"formula": "La3MgO", "space_group": "Pm-3m", "property": "orbital make-up of the electronic states", "method": {"name": "r²SCAN+rVV10, with Löwdin's projections of the states", "program": "our DFT code", "known_error": "In our tests on 61 crystals, our DFT code and VASP agreed within 0.05 eV on a centre and 1 point on a share nine times in ten, but another choice of orbitals often changes a share by 10 to 60% of itself, and typically moves a centre by 0.1 eV, or by 0.3 for an early metal's d and 0.7 for a metal's p."}, "notes": ["Our DFT code projects the states on free atoms' orbitals, made orthogonal by Löwdin's method, and our own script averages over energy, so counts and shares are approximate.", "A shell's centre is the mean energy of the middle 80% of its filled states, over all its element's atoms, and its marks are the means around their 10% and 90% points. Its count includes its share of the bonds, so a formally empty shell has one too.", "What a shell has below the lowest energy that is counted, as in the 2s bands of N, O and F, is left out, so its count can be short.", "Energies are from the Fermi level, and states are counted down to −12 eV. A shell may have gaps between its marks, so its centre is a mean and needn't be a level. Weight in a distant band can pull a mark far out, and the centre too.", "Densities of states are of both spins, and are converged to about 5%, except beside narrow peaks and in dips. Those at the Fermi level are averaged over about 0.1 eV, so beside a steep edge they take in its tail.", "The rest of the states lies in shells that aren't named, such as most elements' outer s, or in no orbital, as between the atoms. Most metals' empty p shells aren't projected on, so their neighbours' counts and shares take in part of that weight.", "The d shell of La is wide enough to take in part of the neighbours' states, so its weight in the filled states and at the Fermi level can be too high.", "The f shell of La is empty in the free atom, so its count is mixed in from other states, and its weight in the filled states and at the Fermi level depends much on the projection."], "structure": {"cell": {"a": 5.1}, "sites": [["La", "3c", 0, 0.5, 0.5], ["Mg", "1a", 0, 0, 0], ["O", "1b", 0.5, 0.5, 0.5]], "relaxed_in": "r²SCAN+rVV10", "starting_structure": "a calculated one from the Alexandria database"}, "values": {"filled_shells": {"La 5d": {"electrons_per_atom": 2.2, "centre_eV": -1.18, "lower_mark_eV": -4.6, "upper_mark_eV": -0.2}, "La 4f": {"electrons_per_atom": 0.1, "centre_eV": -2.04, "lower_mark_eV": -5.3, "upper_mark_eV": -0.2}, "O 2p": {"electrons_per_atom": 4.7, "centre_eV": -5.2, "lower_mark_eV": -6.0, "upper_mark_eV": -4.5}}, "states_at_the_fermi_level_per_eV_per_atom": 0.7, "mean_states_per_eV_per_atom_in_ranges_from_the_fermi_level": {"−1.5 to 0 eV": 0.88, "−0.3 to 0 eV": 0.79, "0 to 0.3 eV": 0.68, "0 to 1.5 eV": 1.11}, "shares_at_the_fermi_level_percent": {"La 5d": 78, "La 4f": 8, "O 2p": 1, "the rest": 13}, "states_at_the_fermi_level_per_eV_per_atom_of_its_element": {"La 5d": 0.91, "La 4f": 0.09, "O 2p": 0.027}}, "ground_state": {"method": "r²SCAN+rVV10", "program": "our DFT code", "energy_above_hull_meV_per_atom": 0, "magnetic_order": "none"}, "notes_on_the_results": {"notes": ["Within 1.5 eV of the Fermi level the density of states, per eV and atom and averaged over about 0.1 eV, is highest (1.70) at +1.45 eV. Within 1.5 eV of the Fermi level it is lowest (0.38) at the lower end of that range."]}, "run_times": {"this_property": ["Our DFT code, r²SCAN+rVV10 single point with density of states (5 atoms, 7×7×7 k-mesh, 13×13×13 k-mesh for the density of states): 15 s on 4 vCPUs (AMD EPYC)."]}}